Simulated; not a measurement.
{"formula": "Ca2CoSbO6", "space_group": "P2_1/m", "property": "electric field gradients and quadrupole couplings", "method": {"name": "r²SCAN+U (U = 2.3 eV on Co)", "program": "dft", "known_error": "In our tests on 74 crystals, none a known magnet or with a U, 83 quadrupole couplings lay typically 10% from the measured ones, but small ones can be far off, and in four salts with nearly degenerate d orbitals Fe's Mössbauer splittings were mostly 1.6 to 3 times too large."}, "notes": ["The gradients are for atoms at rest. Vzz is the tensor's principal value of largest size. A coupling is the size of eQVzz/h, for the isotope's tabulated quadrupole moment Q (Stone, IAEA, INDC(NDS)-0833, 2021). A site's number counts its element's sites in the structure's order.", "Spin–orbit coupling is left out, which can move the gradients at and beside Sb. In our tests it moved some heavy elements' by next to nothing, and Bi's in Bi₂Se₃ by over half.", "The gradients are those of the magnetic state, whose order, uneven filling of the orbitals or slight distortion can give a site a gradient or an asymmetry that the structure's symmetry forbids. Where it makes a site's atoms differ, the largest is given. An NQR line leaves out the hyperfine field of that order, which would split it.", "The remaining notes are on the crystal's structure and ground state.", "In our tests on oxides, the gap in r²SCAN with a U missed measured ones by 0.5 eV on average, and was about as often too wide as too narrow.", "r²SCAN+U can choose the wrong magnetic order, or give one to a crystal that really has none."], "caution": "Some of these results are doubtful; see the notes after them.", "structure": {"cell": {"a": 5.445, "b": 7.593, "c": 5.613, "beta": 90.16}, "sites": [["Ca", "2e", 0.0172, 0.25, 0.4349], ["Ca", "2e", 0.4907, 0.25, 0.9552], ["Co", "2a", 0, 0, 0], ["Sb", "2d", 0.5, 0, 0.5], ["O", "2e", 0.6033, 0.25, 0.5335], ["O", "2e", 0.9258, 0.25, 0.0198], ["O", "4f", 0.2084, 0.046, 0.6957], ["O", "4f", 0.3072, 0.049, 0.2098]], "relaxed_in": "r²SCAN+U (U = 2.3 eV on Co)", "starting_structure": "a calculated one from the Alexandria database"}, "values": {"sites": {"Ca1": {"Vzz_1e21_V_per_m2": -1.81, "asymmetry": 0.26, "isotope": "43Ca", "quadrupole_coupling_size_MHz": 1.78, "highest_NQR_line_MHz": 0.379}, "Ca2": {"Vzz_1e21_V_per_m2": -2.6, "asymmetry": 0.89, "isotope": "43Ca", "quadrupole_coupling_size_MHz": 2.56, "highest_NQR_line_MHz": 0.502}, "Co": {"Vzz_1e21_V_per_m2": 13.4, "asymmetry": 0.02, "isotope": "59Co", "quadrupole_coupling_size_MHz": 136, "highest_NQR_line_MHz": 29.1}, "Sb": {"Vzz_1e21_V_per_m2": 10.9, "asymmetry": 0.22, "Vzz_axis": "towards a neighbouring O", "isotope": "121Sb", "quadrupole_coupling_size_MHz": 143, "highest_NQR_line_MHz": 42.5}, "O1": {"Vzz_1e21_V_per_m2": 9.87, "asymmetry": 0.21, "isotope": "17O", "quadrupole_coupling_size_MHz": 6.11, "highest_NQR_line_MHz": 1.82}, "O2": {"Vzz_1e21_V_per_m2": 7.54, "asymmetry": 0.11, "isotope": "17O", "quadrupole_coupling_size_MHz": 4.66, "highest_NQR_line_MHz": 1.4}, "O3": {"Vzz_1e21_V_per_m2": 10.2, "asymmetry": 0.07, "isotope": "17O", "quadrupole_coupling_size_MHz": 6.28, "highest_NQR_line_MHz": 1.88}, "O4": {"Vzz_1e21_V_per_m2": 9.98, "asymmetry": 0.09, "isotope": "17O", "quadrupole_coupling_size_MHz": 6.18, "highest_NQR_line_MHz": 1.85}}}, "ground_state": {"method": "r²SCAN+U", "program": "dft", "energy_above_hull_meV_per_atom": 41, "magnetic_order": "antiferromagnetic", "kind_of_order_is_decided_in_this_method": false}, "notes_on_the_results": {"notes": ["By Löwdin's projections, Sb's p orbital along the axis of Vzz holds 0.59 electrons, and the two across it 0.60 each on average. These counts move charge from anions to cations, so they compare only between sites with like neighbours, and to about 0.03 electron. In our tests an imbalance of under 0.2 electron followed the gradient poorly.", "Where the asymmetry is near 1, Vzz's sign and axis say little.", "The remaining notes are on the crystal's structure and ground state.", "The electrons with a U may settle in several states, and this is the lowest that a search found in this cell."]}, "run_times": {"this_property": ["r²SCAN+U single point with electric field gradients (40 atoms, 90 k-points, spin-polarised): 72 s on 16 vCPUs (AMD EPYC).", "r²SCAN+U single point (40 atoms, 90 k-points, spin-polarised): 64 s on 16 vCPUs (AMD EPYC).", "Together these used 36 vCPU-minutes."]}}